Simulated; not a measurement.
{"formula": "InGa3As4", "space_group": "P-43m", "property": "phonon-limited carrier mobility", "of": {"carriers": "electrons"}, "method": {"name": "An attempt at the iterated Boltzmann equation with all phonons and electron–phonon matrix elements in PBEsol at the structure given, dipoles and quadrupoles included, on bands that our own script fitted to HSE06's, with spin–orbit coupling in the bands but not in the permittivities", "program": "ABINIT 10.8.3, and our DFT code for HSE06's bands"}, "notes": ["The mobility is the ordered model's. Order can split the bands' edges, and scattering by disorder is left out, so the disordered alloy's may be several times lower."], "caution": "Some of these results are doubtful; see the notes after them.", "structure": {"cell": {"a": 5.757}, "sites": [["In", "1a", 0, 0, 0], ["Ga", "3c", 0, 0.5, 0.5], ["As", "4e", 0.2596, 0.2596, 0.2596]], "relaxed_in": "r²SCAN+rVV10", "starting_structure": "an ordered model of a disordered alloy, made by putting other elements into a structure from the Materials Project or the Crystallography Open Database and relaxing it with the learned potential PET-OMat"}, "values": {"drift_mobility_300K_cm2_per_V_s": null}, "ground_state": {"method": "r²SCAN+rVV10", "program": "our DFT code", "energy_above_hull_meV_per_atom": 20, "magnetic_order": "none"}, "notes_on_the_results": {"notes": ["No value is given, since with spin–orbit coupling, PBEsol leaves only 0.01 eV between the valence and conduction states at the band edge, and may even have them in the wrong order.", "The run's numbers follow all the same, and may be far off. Its mobility at 300 K came out at 22,000 cm²/(V s).", "The electrons lie in one valley at Γ. The band's next minimum is 0.53 eV further from the gap, in one valley at R.", "Averaged over the electrons at 300 K, their conductivity mass is 0.063 mₑ and their density-of-states mass 0.058 mₑ. The mobility and that conductivity mass imply that they lose their momentum every 790 fs.", "With PBEsol's gap widened by 0.88 eV, and without spin–orbit coupling, the electronic permittivity is 11.8 and the static one 14.1. The difference between their inverses, 0.014, and the polar phonons' energy set how strongly those of long wavelength scatter. The highest phonon has 34 meV. At shorter wavelengths the scattering keeps more of PBEsol's own screening.", "With a third as many wavevectors for the carriers, the mobility is 5% higher.", "The remaining notes are on the crystal's structure and ground state.", "At its size, the gap in r²SCAN+rVV10 is typically 20 to 40% too narrow, by our tests, and can be under half the real one."], "on_the_method": {"known_error": "It leaves out defects, dopants, polarons and two-phonon scattering, and our tests, in which ten mobilities came out 0.7 to 3.2 times those measured, had no run that failed a check, as this one did."}}, "run_times": {"this_property": ["ABINIT, PBEsol search for band valleys with its ground state (8 atoms, bands with spin–orbit coupling): 44 min on 32 vCPUs (AMD EPYC).", "ABINIT, PBEsol DFPT electron–phonon coupling with its ground state and iterative Boltzmann mobilities (8 atoms, 3×3×3 q-mesh, k-meshes up to 128×128×128 near the band edge, bands with spin–orbit coupling): 3.2 h on 60 vCPUs (Intel Xeon)."]}}